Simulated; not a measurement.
{"formula": "Ba3Al4O9", "space_group": "P-1", "property": "point defect", "of": {"defect": "Mg on Al's site", "site": ["Al", "2i", 0.414, 0.1848, 0.8057]}, "method": {"name": "r²SCAN supercell at one k-point, searched from several starting structures in PBEsol, corrected for its size, and set against HSE06's band edges", "program": "VASP 6.6.1, with our DFT code for the band edges and the permittivity, and pydefect 0.10.1 for the correction", "known_error": "Twenty-four acceptors' levels were 0.26 eV from measured ones on average, and mostly too deep, and localised holes were up to 0.8 eV too deep; formation energies were 0.5 eV off for Schottky and Frenkel pairs, nearly all in halides, and a like calculation of neutral oxygen vacancies was 0.8 eV off."}, "notes": ["The remaining notes are on the crystal's structure and ground state.", "The gap in r²SCAN is typically 20 to 30% too narrow, by our tests."], "caution": "Some of these results are doubtful; see the notes after them.", "structure": {"cell": {"a": 6.934, "b": 8.154, "c": 9.764, "alpha": 85.05, "beta": 73.61, "gamma": 73.7}, "sites": [["Ba", "2i", 0.0485, 0.0545, 0.1945], ["Ba", "2i", 0.1764, 0.5607, 0.1523], ["Ba", "2i", 0.3032, 0.2176, 0.4627], ["Al", "2i", 0.2607, 0.7221, 0.433], ["Al", "2i", 0.3338, 0.5581, 0.7323], ["Al", "2i", 0.414, 0.1848, 0.8057], ["Al", "2i", 0.4339, 0.8225, 0.9112], ["O", "2i", 0.0386, 0.7902, 0.371], ["O", "2i", 0.2044, 0.6995, 0.6196], ["O", "2i", 0.2317, 0.382, 0.7913], ["O", "2i", 0.2809, 0.0292, 0.8796], ["O", "2i", 0.2953, 0.6813, 0.8825], ["O", "2i", 0.3101, 0.2308, 0.1939], ["O", "2i", 0.3985, 0.5183, 0.3546], ["O", "2i", 0.4162, 0.7982, 0.0947], ["O", "2i", 0.4236, 0.8656, 0.3731]], "relaxed_in": "r²SCAN", "starting_structure": "a guess, made by putting other elements into another crystal's structure, and relaxing or resizing it with learned potentials"}, "values": {"host_band_gap_eV": 5.42, "stable_charges": [0, -1], "further_charges_may_be_stable": true, "transition_levels": [{"charges": "0/-1", "above_valence_band_eV": 1.42, "below_conduction_band_eV": 4.0, "kind": "hole localised at the defect"}], "formation_energy_with_fermi_level_at_valence_band_top_eV": {"+1": 1.76, "0": 1.5, "-1": 2.92}, "formation_energy_with_fermi_level_in_mid_gap_eV": 0.21, "growth_for_these_energies": {"favours_the_defect": "most", "chemical_potentials_from_elements_at_0_K_eV": {"Mg": -4.85, "Al": -7.18}, "in_equilibrium_with": ["O₂ gas at 1000 K and 1 bar", "solid Ba₄Al₂O₇ from the Materials Project", "solid MgO from the Materials Project"]}, "unpaired_electrons": {"0": 1, "-1": 0}, "capture_of_a_carrier": {"charge_before": 0, "captures": "electron", "zero_phonon_line_eV": 4.0, "relaxation_energy_eV": 1.27, "mean_phonon_energy_meV": 56, "huang_rhys_factor": 22.8, "classical_barrier_to_nonradiative_capture_eV": 1.47, "emission_peak_if_radiative_eV": 2.73, "emission_width_at_300_K_eV": 0.7}}, "ground_state": {"method": "r²SCAN", "program": "our DFT code", "energy_above_hull_meV_per_atom": 0, "magnetic_order": "none"}, "notes_on_the_results": {"notes": ["Charges from +1 to −1 were calculated, in a supercell of 96 atoms whose images lie 12.1 Å apart. There, at one mean-value k-point, away from Γ, VASP relaxed 13 defect structures with PBEsol, and then, with r²SCAN, the best at each charge that the defect held. A relaxation stops, often at its first step in the second functional, once it is predicted to gain under 4 meV more in the first or 8 meV in the second, and that gain is counted. One that runs out of steps may have up to 50 meV left. The size correction (after Kumagai and Oba) uses a static permittivity of 8.7 to 10.1 by axis. Of three sites it is on the one that is lowest at a charge of −1, by 0.17 and 0.28 eV in PBEsol. Its other charges were started only there, and on another site its levels may differ. Of the four sites that Al has, only three were calculated.", "Aligned by the mean electrostatic potential, HSE06's valence-band top lies 0.78 eV below r²SCAN's, and its conduction-band bottom 0.24 eV above r²SCAN's, whose gap is 4.40 eV with the supercell's settings. Unless it is said below, a deep level stays put while those edges move, so its depth changes by that edge's shift.", "At the level (0/−1) the hole is localised on a pair of O that were 2.92 Å apart. Its energy is taken from the orbital that it empties, in the distorted cell with that orbital filled, since r²SCAN would spread it out, and moves with the valence-band top from r²SCAN to HSE06. It isn't known whether the defect can turn positive, since no starting structure put a second hole into the first one's distortion.", "At a charge of −1, it has 4 O at 1.93 to 2.01 Å, where Al had 4 O at 1.76 to 1.80 Å. At a charge of 0 the defect has the localised hole. It is shared by two O, which close from 2.92 to 2.57 Å and hold 53% and 37% of its orbital.", "At a charge of +1 it or the atoms near it can rearrange, but the best such structure that was found misses being stable by 0.27 eV where it comes nearest: it has 5 O at 1.88 to 2.27 Å, where Al had 4 O at 1.76 to 1.80 Å, and lies 0.6 Å off the site, and 2 O atoms have moved 0.6 to 0.9 Å off their sites, and two O have formed a bond of 1.52 Å.", "At a charge of 0 the defect can capture an electron from the conduction-band bottom, which frees 4.00 eV. The atoms then move, by 3.1 amu^½ Å in mass-weighted distance, and give 1.27 eV to phonons, so the emission peaks at 2.73 eV. Of that relaxation, 0.37 eV is the correction for the cell's size, mostly for the ions' polarisation beyond it. The motion and its forces are only those within the cell. By the forces that set off that motion, the phonons' mean energy is 56 meV, and so the Huang–Rhys factor is 23. That makes the band 0.63 eV wide at half its height in the cold, and 0.70 eV at 300 K. The two states' parabolas cross 1.5 eV up, which is the classical barrier to capture without light. Any error in HSE06's gap passes into these energies. Stiff modes rule the phonons' mean energy, so the Huang–Rhys factor is a lower bound. The electron is taken from its band's edge, though by this method it first traps itself in this crystal, by perhaps 0.26 eV, which would lower the zero-phonon line by as much. In our tests in GaN, this method's emission peaks were 0.15 to 0.9 eV too low.", "By this method a hole also traps itself in the perfect crystal, by 0.79 eV, so no more than the rest of its depth binds it to the defect.", "O₂ is taken as no richer than at 1000 K and 1 bar, and all else is at 0 K. With the Fermi level less than 2.50 eV below the conduction-band bottom its energy is below zero, so it would form until it had pushed the Fermi level back.", "Only the nearest neighbours are listed, so longer bonds may be left out. HSE06 often makes so wide a gap too narrow, by a few tenths of an eV or, in the widest, by over 2 eV, so levels may lie further from one edge or both than is given, and one just inside the true gap may be missed. The edges' error also passes into the formation energies of charged states, and of those with a shallow or localised carrier."]}, "run_times": {"this_property": ["Our DFT code, r²SCAN single point (32 atoms, 24 k-points): 9 s on 16 vCPUs (AMD EPYC).", "Our DFT code, HSE06 single point with band energies (32 atoms, 12 k-points, bands at 1 k-point): 2.8 min on 16 vCPUs (AMD EPYC).", "Our DFT code, r²SCAN single point with band energies (32 atoms, 48 k-points, bands at 4 k-points): 15 s on 16 vCPUs (AMD EPYC).", "Our DFT code, r²SCAN DFPT Γ-point phonons, permittivity and Born charges with their ground state (32 atoms, 24 k-points, further k-points of its own for the field's response): 89 s on 16 vCPUs (AMD EPYC).", "pydefect, finite-size charge corrections, 21 runs: 2 to 4 s each on 4 vCPUs (AMD EPYC), summing to 60 s.", "Its runs, timed or not, include those on the perfect crystal, and any on an element, but not those behind its hull of competing phases."]}}